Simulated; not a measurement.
{"formula": "Nb4Te17I4", "space_group": "C2/c", "property": "electric field gradients and quadrupole couplings", "method": {"name": "r²SCAN+rVV10", "program": "dft", "known_error": "In our tests on 74 crystals, 83 quadrupole couplings of various elements lay typically 10% from the measured ones, and within 25% four times in five, though small ones can be far off."}, "notes": ["The gradients are for atoms at rest. Vzz is the tensor's principal value of largest size. A coupling is the size of eQVzz/h, for the isotope's tabulated quadrupole moment Q (Stone, IAEA, INDC(NDS)-0833, 2021). A site's number counts its element's sites in the structure's order.", "Spin–orbit coupling is left out, which can move the gradients at and beside Te and I. In our tests it moved some heavy elements' by next to nothing, and Bi's in Bi₂Se₃ by over half.", "The remaining notes are on the crystal's structure and ground state.", "Without spin–orbit coupling, a narrow gap in r²SCAN+rVV10 of a compound of Sb, Te, Hg or Tl can be too wide as well as too narrow."], "structure": {"cell": {"a": 16.178, "b": 8.265, "c": 26.645, "beta": 103.89}, "sites": [["Nb", "8f", 0.0776, 0.196, 0.3286], ["Nb", "8f", 0.1907, 0.2141, 0.4429], ["Te", "4e", 0, 0.9447, 0.25], ["Te", "8f", 0.0274, 0.3871, 0.4005], ["Te", "8f", 0.0574, 0.0256, 0.9075], ["Te", "8f", 0.0799, 0.4531, 0.8212], ["Te", "8f", 0.0992, 0.2034, 0.2239], ["Te", "8f", 0.128, 0.3039, 0.5306], ["Te", "8f", 0.1992, 0.0433, 0.8676], ["Te", "8f", 0.2241, 0.4747, 0.9885], ["Te", "8f", 0.2297, 0.3721, 0.3533], ["I", "8f", 0.1103, 0.1483, 0.0553], ["I", "8f", 0.1508, 0.4387, 0.7051]], "relaxed_in": "r²SCAN+rVV10", "starting_structure": "a calculated one from the Materials Project"}, "values": {"sites": {"Nb1": {"Vzz_1e21_V_per_m2": 3.32, "asymmetry": 0.63, "isotope": "93Nb", "quadrupole_coupling_size_MHz": 25.7, "highest_NQR_line_MHz": 4.14}, "Nb2": {"Vzz_1e21_V_per_m2": -3.05, "asymmetry": 0.37, "isotope": "93Nb", "quadrupole_coupling_size_MHz": 23.6, "highest_NQR_line_MHz": 3.9}, "Te1": {"Vzz_1e21_V_per_m2": -21.7, "asymmetry": 0.14}, "Te2": {"Vzz_1e21_V_per_m2": 55.6, "asymmetry": 0.38}, "Te3": {"Vzz_1e21_V_per_m2": 52.2, "asymmetry": 0.14}, "Te4": {"Vzz_1e21_V_per_m2": -52.5, "asymmetry": 0.34}, "Te5": {"Vzz_1e21_V_per_m2": 82.7, "asymmetry": 0.25}, "Te6": {"Vzz_1e21_V_per_m2": 37.1, "asymmetry": 0.38}, "Te7": {"Vzz_1e21_V_per_m2": 43.2, "asymmetry": 0.34}, "Te8": {"Vzz_1e21_V_per_m2": 59.2, "asymmetry": 0.22}, "Te9": {"Vzz_1e21_V_per_m2": 58.3, "asymmetry": 0.06}, "I1": {"Vzz_1e21_V_per_m2": 34.7, "asymmetry": 0.59, "Vzz_axis": "towards a neighbouring Te", "isotope": "127I", "quadrupole_coupling_size_MHz": 577, "highest_NQR_line_MHz": 163}, "I2": {"Vzz_1e21_V_per_m2": 27.5, "asymmetry": 0.51, "Vzz_axis": "towards a neighbouring Te", "isotope": "127I", "quadrupole_coupling_size_MHz": 458, "highest_NQR_line_MHz": 131}}}, "ground_state": {"method": "r²SCAN+rVV10", "program": "dft", "energy_above_hull_meV_per_atom": 4, "magnetic_order": "none"}, "notes_on_the_results": {"notes": ["By Löwdin's projections, I1's p orbital along the axis of Vzz holds 1.64 electrons, and the two across it 1.89 each on average; I2's p orbital along the axis of Vzz holds 1.65 electrons, and the two across it 1.85 each on average. These counts move charge from anions to cations, so they compare only between sites with like neighbours, and to about 0.03 electron. In our tests such counts followed large changes of a gradient, but not always those of about 10%."]}, "run_times": {"this_property": ["r²SCAN+rVV10 single point with electric field gradients (50 atoms, 24 k-points): 2.7 min on 16 vCPUs (Intel Xeon).", "r²SCAN+rVV10 single point (50 atoms, 24 k-points): 4.3 min on 16 vCPUs (Intel Xeon).", "Together these used 1.9 vCPU-hours."]}}